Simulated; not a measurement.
{"material": "amorphous Al₅₄B₂₆Si₂₀ oxide", "nominal_atomic_percent": {"Al": 20.77, "B": 10.0, "O": 61.54, "Si": 7.69}, "how_its_cells_were_made": "The learned potential PET-MAD-S 1.6 cooled 6 melts of about 100 atoms (starting temperature 3300 to 4400 K) at 92 to 120 K/ps, with its pressure corrected to DFT's, to 45% of their starting temperature, and then to 300 K in a few ps. VASP, in r²SCAN+rVV10 without spin, then relaxed each glass's atoms and volume at 0 K. Springs kept the hot anions from pairing. So fast a quench leaves more disorder than a real glass has, and the composition may really crystallise or unmix.", "cell": "Number 2 of 6. One cell's values scatter about the glass's.", "atoms_in_the_cell": {"Al": 22, "B": 10, "O": 64, "Si": 8}, "structure": {"method": "A learned potential's quench, last relaxed in r²SCAN+rVV10 by our DFT code.", "cubic_cell_side_angstrom": 10.903, "positions_angstrom": {"Al": [[9.75, 5.48, 2.91], [3.13, 1.31, 0.56], [3.62, 7.96, 7.49], [7.5, 7.27, 2.05], [5.34, 8.98, 3.31], [3.93, 10.7, 9.04], [3.89, 2.87, 8.62], [0.37, 0.45, 2.23], [2.68, 8.21, 10.54], [6.18, 6.36, 6.37], [0.58, 10.36, 10.63], [2.86, 2.29, 5.49], [3.39, 4.48, 1.34], [7.11, 3.94, 8.43], [3.92, 6.02, 4.28], [0.51, 4.51, 10.61], [4.58, 10.75, 5.93], [10.59, 2.68, 4.18], [1.39, 4.69, 4.65], [6.32, 1.47, 7.43], [1.19, 9.3, 8.08], [5.65, 1.29, 3.98]], "B": [[1.76, 6.74, 6.38], [3.67, 5.67, 9.79], [10.28, 0.16, 8.18], [5.54, 6.36, 0.32], [10.72, 4.54, 8.01], [7.61, 7.23, 4.36], [7.6, 1.2, 1.95], [4.0, 3.72, 3.85], [3.34, 8.33, 4.99], [4.57, 9.98, 0.91]], "O": [[8.58, 8.32, 1.3], [5.14, 10.49, 4.13], [4.31, 5.6, 0.25], [5.25, 7.31, 7.61], [8.34, 1.86, 0.99], [1.13, 8.83, 9.97], [5.82, 1.28, 5.73], [9.9, 1.3, 7.67], [1.03, 5.73, 6.01], [1.34, 2.8, 4.76], [4.33, 4.59, 2.85], [3.19, 6.9, 9.43], [7.07, 8.72, 8.33], [3.49, 1.39, 9.7], [8.35, 6.44, 3.45], [0.83, 10.11, 6.52], [2.16, 8.93, 4.56], [1.65, 7.65, 7.39], [4.19, 2.39, 4.02], [3.62, 4.51, 9.19], [6.86, 8.11, 3.54], [6.3, 6.26, 1.38], [1.75, 5.19, 0.94], [7.77, 10.72, 2.0], [10.18, 5.72, 10.77], [3.23, 4.3, 4.86], [3.06, 6.93, 5.77], [1.59, 0.39, 0.89], [0.73, 0.05, 3.87], [10.71, 2.99, 0.22], [4.41, 0.35, 1.3], [10.24, 10.38, 1.04], [10.67, 4.46, 3.98], [2.33, 7.7, 1.28], [5.69, 2.84, 8.47], [9.37, 2.08, 5.2], [7.42, 0.42, 8.2], [8.11, 6.94, 9.63], [3.05, 2.87, 1.12], [3.24, 2.57, 7.1], [4.92, 0.19, 7.68], [2.88, 0.47, 5.41], [4.16, 7.81, 3.9], [3.93, 9.61, 10.58], [9.79, 5.54, 8.18], [2.98, 9.44, 8.34], [5.42, 5.65, 5.06], [9.03, 4.23, 1.96], [9.56, 9.86, 8.17], [10.41, 1.98, 2.53], [7.57, 7.17, 5.67], [6.81, 5.63, 7.88], [10.43, 3.67, 6.96], [8.11, 4.29, 9.79], [0.53, 0.07, 8.97], [10.86, 6.7, 2.34], [5.69, 7.1, 10.11], [4.06, 9.03, 6.03], [8.17, 10.11, 10.34], [2.19, 5.93, 3.38], [6.79, 1.81, 2.82], [5.24, 9.03, 1.58], [7.81, 2.87, 7.2], [0.82, 4.31, 8.9]], "Si": [[9.05, 5.64, 9.64], [8.0, 9.96, 8.72], [9.56, 2.88, 1.31], [6.68, 7.18, 8.8], [8.64, 9.85, 0.93], [9.35, 2.5, 6.75], [1.49, 6.52, 1.99], [1.57, 10.34, 5.12]]}}, "density": {"method": "The volume that VASP's r²SCAN+rVV10 gave after the learned potential's quench.", "known_error": "It was 4% from the measured density (root mean square) in 45 oxide glasses and dense films.", "g_per_cm3": 2.5}, "thermal_conductivity": {"method": "Calculated by the harmonic theory of Allen and Feldman, in r²SCAN+rVV10 without spin, by our plane-wave PAW DFT code. That relaxed the cell's atoms again at its volume, to 0.003 eV/Å, and found its force constants by perturbation theory, at 500 eV and Γ. They were interpolated to 4×4×4 wavevectors, with the long-ranged forces of the Born charges. A mode's diffusivity sums its couplings to the others by the heat flux, and we gave that sum's delta function a Gaussian's standard deviation of 1.6 meV, which is four spacings of the lower half of the modes. The modes have Bose–Einstein statistics, and the structure is frozen at every temperature. Anharmonicity, the long free paths of sound waves, any electrons' heat and a film's interfaces are left out.", "known_error": "It usually reads low, and it failed its check on films. For about 55 bulk oxide glasses at room temperature, it gave a median 0.8 of the measured value, and 0.65 to 1.1 for eight in ten. About a quarter of those were measured as diffusivities, which we multiplied by our own heat capacities. For 19 oxide and nitride films the median was 0.8 too, but that range was 0.5 to 1.6, and it predicted the changes between one laboratory's films no better than assuming none. In–Zn and In–Ga–Zn oxides read 0.45 to 0.75, and no oxide of Hf or Zr could be checked. Other temperatures are nearly unchecked, and the cold values can be much lower still, as Si₃N₄'s was at 100 K.", "at_300_k_w_per_m_k": 0.931, "along_x_y_and_z_at_300_k_w_per_m_k": [0.807, 1.01, 0.981], "by_temperature_w_per_m_k": {"100 K": 0.423, "150 K": 0.615, "200 K": 0.754, "250 K": 0.856, "300 K": 0.931, "400 K": 1.03, "500 K": 1.09, "600 K": 1.13}}, "dielectric_response": {"method": "Perturbation theory in r²SCAN+rVV10 by our DFT code, on a shifted 2×2×2 mesh, with the ions' part from the harmonic modes at Γ. One soft mode can dominate that part in a cell.", "known_error": "These weren't themselves checked against measurements. In 356 oxide cells both constants were a median 2% above those of a method in VASP, whose static constant erred by about 25% against measured oxides. That one was 1.6 to 1.8 times too high for five of nine films with much La or Zr, and only 0.4 to 0.6 of the four highest measured constants, those of Nb₂O₅, SrTa₂O₆, LaLuO₃ and a bismuth borate.", "electronic_dielectric_constant": 2.41, "static_dielectric_constant": 5.51, "mean_born_charges_e": {"Al": 2.71, "B": 2.16, "O": -1.67, "Si": 3.2}}, "run_times": ["r²SCAN+rVV10 relaxation, perturbation theory with a field and Allen–Feldman sums in our DFT code (104 atoms): 475 s on 16 vCPUs (AMD EPYC)."]}